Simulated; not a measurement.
{"material": "Ti(0001) on Pt₂Si(101) (ThH₂ structure)", "family": "metal films on ceramics with which they would react", "design": {"metal": "Ti(0001)", "substrate": "Pt2Si(101)"}, "interface": "Ti(0001) on Pt₂Si(101) (ThH₂ structure)", "metal_structure": "hcp", "model": "A clean film on a clean face, at 0 K. It is strained to a common cell with at least six of its atoms to a layer, and never to a smaller one or a multiple of that, even where the two lattices match, so it usually meets the face at many different sites. The work of adhesion is the work to part them, or twice the metal's surface energy if that is less. The contact angle follows from it by the Young–Dupré equation.", "method": "r²SCAN+rVV10 with PAW at 450 eV, in the DFT code. The learned potential PET-MAD searched for the face's reconstruction and the film's placing, and DFT relaxed the lowest that it found, with the ceramic's lower half held and the film's outer layers rigid. There is no dipole correction. Each material's crystal and surface energy, and an insulator's band edges, were calculated once beforehand, and aren't among this design's timed runs.", "check_against_measurements": {"summary": "This method failed its check. On 45 pairs that would react, changes in the work of adhesion were 1.3 J/m² from those of liquid drops, mostly read at second hand, where 0.45 was allowed and predicting none gives 0.94. Under half of the large changes had the right sign. The drops' works were divided by 0.78, for temperature. A real drop lies on the products of its reaction, while this film lies on the unreacted crystal. The angle was not scored, and the height and any barrier are unchecked.", "properties": {}}, "work_of_adhesion_J_per_m2": 4.36, "work_to_part_J_per_m2": 4.36, "work_to_part_before_sides_relax_J_per_m2": 4.68, "work_to_part_by_PET_MAD_J_per_m2": 3.92, "given_back_as_sides_relax_J_per_m2": {"film": 0.16, "ceramic": 0.15}, "contact_angle_degrees": 36, "metal_surface_energy_J_per_m2": 2.4, "ceramic_surface_energy_mean_of_both_faces_J_per_m2": 1.71, "first_layer_above_highest_ceramic_atom_angstrom": 1.97, "first_layer_to_nearest_ceramic_atom": {"Ti–Pt": {"least_angstrom": 2.44, "mean_angstrom": 2.62, "film_atoms": 13, "film_atoms_near_the_least": 12, "near_means_within_angstrom": 0.35}, "Ti–Si": {"least_angstrom": 2.79, "mean_angstrom": 2.94, "film_atoms": 13, "film_atoms_near_the_least": 12, "near_means_within_angstrom": 0.35}}, "in_the_top_angstrom_of_a_cell_of_the_bare_face": "1 Pt and 1 Si", "area_angstrom2": 98.0, "film_principal_strains": [0.0301, -0.014], "angle_as_laid_between_film_shortest_in_plane_bond_and_face_shortest_repeat_degrees": 5.4, "k_mesh": [3, 3, 1], "crystals": ["Pt₂Si is indexed in I4/mmm, with a = 3.935 Å, c = 5.933 Å, as DFT relaxed it. It started from the Crystallography Open Database's entry 1539010, which PET-MAD relaxed first."], "structure_relaxed_by_PET_MAD": {"cell_angstrom": [[-7.873, -6.887, 0.0], [2.424, -10.331, 0.0], [0.0, 0.0, 27.917]], "elements": ["Pt", "Pt", "Pt", "Pt", "Pt", "Pt", "Pt", "Si", "Si", "Si", "Si", "Si", "Si", "Si", "Pt", "Pt", "Pt", "Pt", "Pt", "Pt", "Pt", "Pt", "Pt", "Pt", "Pt", "Pt", "Pt", "Pt", "Si", "Si", "Si", "Si", "Si", "Si", "Si", "Pt", "Pt", "Pt", "Pt", "Pt", "Pt", "Pt", "Pt", "Pt", "Pt", "Pt", "Pt", "Pt", "Pt", "Si", "Si", "Si", "Si", "Si", "Si", "Si", "Pt", "Pt", "Pt", "Pt", "Pt", "Pt", "Pt", "Ti", "Ti", "Ti", "Ti", "Ti", "Ti", "Ti", "Ti", "Ti", "Ti", "Ti", "Ti", "Ti", "Ti", "Ti", "Ti", "Ti", "Ti", "Ti", "Ti", "Ti", "Ti", "Ti", "Ti", "Ti", "Ti", "Ti", "Ti", "Ti", "Ti", "Ti", "Ti", "Ti", "Ti", "Ti", "Ti", "Ti", "Ti", "Ti", "Ti", "Ti", "Ti", "Ti", "Ti", "Ti", "Ti", "Ti", "Ti", "Ti", "Ti", "Ti", "Ti"], "positions_angstrom": [[-4.211, -11.161, 5.5], [-2.308, -7.718, 5.5], [-6.375, -7.718, 5.5], [-0.405, -4.274, 5.5], [-4.472, -4.274, 5.5], [-0.144, -11.161, 5.5], [1.759, -7.718, 5.5], [-6.214, -12.301, 6.004], [-4.311, -8.858, 6.004], [-0.505, -1.97, 6.004], [-2.408, -5.414, 6.004], [-4.051, -15.745, 6.004], [-2.147, -12.301, 6.004], [-0.244, -8.858, 6.004], [-4.113, -13.462, 6.941], [-2.21, -10.019, 6.941], [-6.277, -10.019, 6.941], [-0.307, -6.575, 6.941], [-4.374, -6.575, 6.941], [-2.471, -3.131, 6.941], [1.857, -10.019, 6.941], [-6.147, -12.338, 8.523], [-4.243, -8.895, 8.523], [-0.437, -2.007, 8.523], [-2.34, -5.451, 8.523], [-3.983, -15.782, 8.523], [-2.08, -12.338, 8.523], [-0.176, -8.895, 8.523], [-4.067, -13.487, 9.353], [-2.164, -10.043, 9.353], [-6.231, -10.043, 9.353], [-0.26, -6.599, 9.353], [-4.328, -6.599, 9.353], [-2.424, -3.156, 9.353], [1.903, -10.043, 9.353], [-4.153, -11.175, 10.15], [-2.281, -7.754, 10.227], [-6.344, -7.713, 10.227], [-0.373, -4.287, 10.154], [-4.406, -4.298, 10.238], [-0.099, -11.186, 10.199], [1.8, -7.763, 10.154], [-4.065, -13.481, 11.727], [-2.107, -10.071, 11.815], [-6.226, -10.029, 11.734], [-0.24, -6.625, 11.735], [-4.329, -6.602, 11.832], [-2.408, -3.103, 11.836], [1.864, -10.092, 11.84], [-4.157, -11.239, 12.585], [-2.234, -7.806, 12.787], [-6.327, -7.718, 12.811], [-0.28, -4.28, 12.588], [-4.343, -4.316, 12.821], [-0.074, -11.211, 12.843], [-6.088, -14.612, 12.59], [-6.155, -12.326, 13.411], [-4.275, -8.974, 13.333], [-0.374, -2.068, 13.562], [-2.215, -5.47, 13.295], [-4.033, -15.682, 13.335], [-2.156, -12.35, 13.481], [-0.152, -8.855, 13.509], [-4.808, -16.927, 15.413], [-6.603, -19.05, 15.899], [-5.252, -21.706, 15.384], [-3.605, -24.492, 15.375], [-8.266, -21.198, 15.3], [-6.669, -24.124, 15.328], [-5.262, -26.756, 15.855], [-9.746, -23.766, 14.858], [-8.149, -26.313, 15.376], [-6.951, -28.918, 15.783], [-11.431, -26.202, 15.364], [-9.923, -28.718, 15.359], [-10.972, -21.102, 15.386], [-3.592, -26.059, 17.78], [-7.867, -18.089, 18.017], [-6.492, -20.946, 17.769], [-5.063, -23.515, 17.624], [-9.421, -20.492, 17.758], [-8.143, -23.162, 17.56], [-6.825, -25.747, 17.782], [-11.023, -22.906, 17.58], [-9.765, -25.48, 17.59], [-8.511, -28.056, 17.749], [-4.803, -18.412, 17.801], [-3.561, -21.049, 17.635], [-9.974, -30.498, 17.639], [-4.842, -16.627, 20.104], [-6.472, -19.011, 20.104], [-5.121, -21.66, 20.104], [-3.769, -24.309, 20.104], [-8.103, -21.395, 20.104], [-6.751, -24.044, 20.104], [-5.4, -26.693, 20.104], [-9.733, -23.779, 20.104], [-8.382, -26.428, 20.104], [-7.03, -29.077, 20.104], [-11.364, -26.163, 20.104], [-10.012, -28.812, 20.104], [-11.085, -21.13, 20.104], [-3.862, -25.986, 22.417], [-7.917, -18.04, 22.417], [-6.565, -20.688, 22.417], [-5.214, -23.337, 22.417], [-9.547, -20.424, 22.417], [-8.196, -23.072, 22.417], [-6.844, -25.721, 22.417], [-11.178, -22.808, 22.417], [-9.826, -25.456, 22.417], [-8.474, -28.106, 22.417], [-4.935, -18.304, 22.417], [-3.583, -20.953, 22.417], [-10.105, -30.49, 22.417]]}, "structure_relaxed_by_DFT": {"cell_angstrom": [[-7.873, -6.887, 0.0], [2.424, -10.331, 0.0], [0.0, 0.0, 27.917]], "elements": ["Pt", "Pt", "Pt", "Pt", "Pt", "Pt", "Pt", "Si", "Si", "Si", "Si", "Si", "Si", "Si", "Pt", "Pt", "Pt", "Pt", "Pt", "Pt", "Pt", "Pt", "Pt", "Pt", "Pt", "Pt", "Pt", "Pt", "Si", "Si", "Si", "Si", "Si", "Si", "Si", "Pt", "Pt", "Pt", "Pt", "Pt", "Pt", "Pt", "Pt", "Pt", "Pt", "Pt", "Pt", "Pt", "Pt", "Si", "Si", "Si", "Si", "Si", "Si", "Si", "Pt", "Pt", "Pt", "Pt", "Pt", "Pt", "Pt", "Ti", "Ti", "Ti", "Ti", "Ti", "Ti", "Ti", "Ti", "Ti", "Ti", "Ti", "Ti", "Ti", "Ti", "Ti", "Ti", "Ti", "Ti", "Ti", "Ti", "Ti", "Ti", "Ti", "Ti", "Ti", "Ti", "Ti", "Ti", "Ti", "Ti", "Ti", "Ti", "Ti", "Ti", "Ti", "Ti", "Ti", "Ti", "Ti", "Ti", "Ti", "Ti", "Ti", "Ti", "Ti", "Ti", "Ti", "Ti", "Ti", "Ti", "Ti", "Ti"], "positions_angstrom": [[-4.211, -11.161, 5.5], [-2.308, -7.718, 5.5], [-6.375, -7.718, 5.5], [-0.405, -4.274, 5.5], [-4.472, -4.274, 5.5], [-0.144, -11.161, 5.5], [1.759, -7.718, 5.5], [-6.214, -12.301, 6.004], [-4.311, -8.858, 6.004], [-0.505, -1.97, 6.004], [-2.408, -5.414, 6.004], [-4.051, -15.745, 6.004], [-2.147, -12.301, 6.004], [-0.244, -8.858, 6.004], [-4.113, -13.462, 6.941], [-2.21, -10.019, 6.941], [-6.277, -10.019, 6.941], [-0.307, -6.575, 6.941], [-4.374, -6.575, 6.941], [-2.471, -3.131, 6.941], [1.857, -10.019, 6.941], [-6.147, -12.338, 8.523], [-4.243, -8.895, 8.523], [-0.437, -2.007, 8.523], [-2.34, -5.451, 8.523], [-3.983, -15.782, 8.523], [-2.08, -12.338, 8.523], [-0.176, -8.895, 8.523], [-4.067, -13.487, 9.353], [-2.164, -10.043, 9.353], [-6.231, -10.043, 9.353], [-0.26, -6.599, 9.353], [-4.328, -6.599, 9.353], [-2.424, -3.156, 9.353], [1.903, -10.043, 9.353], [-4.14, -11.175, 10.14], [-2.255, -7.763, 10.204], [-6.335, -7.723, 10.218], [-0.365, -4.292, 10.148], [-4.396, -4.295, 10.231], [-0.089, -11.194, 10.183], [1.812, -7.772, 10.146], [-4.06, -13.478, 11.712], [-2.072, -10.096, 11.792], [-6.192, -10.057, 11.723], [-0.2, -6.628, 11.722], [-4.281, -6.617, 11.791], [-2.378, -3.101, 11.818], [1.867, -10.107, 11.811], [-4.109, -11.238, 12.595], [-2.238, -7.803, 12.773], [-6.245, -7.71, 12.825], [-0.263, -4.305, 12.589], [-4.274, -4.38, 12.867], [-0.018, -11.249, 13.039], [-6.046, -14.648, 12.603], [-6.114, -12.346, 13.369], [-4.237, -8.99, 13.301], [-0.311, -2.068, 13.437], [-2.167, -5.492, 13.285], [-3.991, -15.694, 13.262], [-2.117, -12.389, 13.391], [-0.151, -8.863, 13.396], [-4.794, -16.881, 15.356], [-6.58, -19.035, 15.729], [-5.226, -21.719, 15.351], [-3.627, -24.465, 15.359], [-8.219, -21.266, 15.326], [-6.644, -24.154, 15.343], [-5.254, -26.768, 15.709], [-9.747, -23.794, 15.008], [-8.152, -26.404, 15.349], [-6.975, -28.981, 15.694], [-11.421, -26.221, 15.35], [-9.928, -28.739, 15.35], [-10.995, -21.12, 15.362], [-3.564, -26.094, 17.668], [-7.857, -18.098, 17.868], [-6.478, -20.939, 17.668], [-5.049, -23.527, 17.571], [-9.391, -20.546, 17.686], [-8.142, -23.171, 17.495], [-6.806, -25.805, 17.7], [-11.003, -22.97, 17.493], [-9.715, -25.503, 17.488], [-8.512, -28.087, 17.688], [-4.809, -18.407, 17.693], [-3.552, -21.076, 17.579], [-9.958, -30.512, 17.586], [-4.848, -16.623, 20.004], [-6.478, -19.007, 20.004], [-5.127, -21.656, 20.004], [-3.775, -24.305, 20.004], [-8.109, -21.391, 20.004], [-6.757, -24.04, 20.004], [-5.406, -26.689, 20.004], [-9.739, -23.775, 20.004], [-8.388, -26.424, 20.004], [-7.036, -29.073, 20.004], [-11.37, -26.159, 20.004], [-10.018, -28.808, 20.004], [-11.091, -21.126, 20.004], [-3.868, -25.983, 22.317], [-7.923, -18.036, 22.317], [-6.571, -20.685, 22.317], [-5.22, -23.334, 22.317], [-9.553, -20.42, 22.317], [-8.202, -23.069, 22.317], [-6.85, -25.718, 22.317], [-11.184, -22.804, 22.317], [-9.832, -25.453, 22.317], [-8.48, -28.102, 22.317], [-4.941, -18.301, 22.317], [-3.589, -20.95, 22.317], [-10.111, -30.486, 22.317]]}, "notes_on_the_results": {"warnings": ["The ceramic's top, from which the height is taken, is at its highest Pt, and 0.23 Å above the bare face's. Of the atoms in its outer 1 Å, 4 of 7 Pt have risen by 0.16 to 0.23 Å, 3 of 7 Si have risen by 0.13 to 0.34 Å and 2 of 7 Si have sunk by 0.10 to 0.11 Å. The rest have kept their heights within 0.1 Å.", "The ceramic itself would cleave for less than the work of adhesion, at 3.42 J/m².", "By PET-MAD's energies of known phases, these two would react, by 0.57 eV an atom. This is their contact before any new phase has grown."]}, "run_times": ["search of a film's placings with PET-MAD (115 atoms): 103 s on 16 vCPUs (AMD EPYC).", "r²SCAN+rVV10 relaxation of a slab, 5 runs (52 to 115 atoms): 61 to 995 s each on 16 vCPUs (AMD EPYC, Intel Xeon)."]}